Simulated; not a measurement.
{"formula": "C6H8N2O4S", "space_group": "P2_1/m", "property": "relaxed structure and formation energy", "method": {"name": "r²SCAN+rVV10", "program": "dft", "known_error": "On molecular and organic crystals with hydrogen in our tests, none with a Hubbard U, it put 14 formation energies 0.1 eV per atom below their measured enthalpies, and made volumes 5% too small, on average. Its competing phases and elements may have used any of our builds. Put on one zero, their energies agreed within 0.13 meV per atom in nine of ten, but about one magnetic run in fifty ended in another state."}, "notes": ["The hull is built from a list of measured and predicted phases of these elements, in the same method. Most of those were relaxed by a learned potential and then loosely by DFT, which in a few left the potential's cell as it was.", "The formation energy leaves out zero-point energy, which matters with so much hydrogen, and in our tests those of compounds rich in N–H bonds lay 0.06 to 0.19 eV per atom below their measured enthalpies.", "The cohesive energy is relative to free atoms, and not to free molecules.", "An organic compound can lie far above the hull and still keep, since its bonds change only over high barriers.", "The groups are judged by their atoms' distances, and leave out bonds to metals.", "A label such as C1 counts that element's sites, in the structure's order.", "The formation energy is relative to graphite, H₂ molecules, O₂ molecules, N₂ molecules and orthorhombic S₈.", "In a crystal of molecules, the gap in r²SCAN+rVV10 was typically 35 to 45% narrower than by G₀W₀ in our tests."], "structure": {"cell": {"a": 6.328, "b": 6.234, "c": 10.496, "beta": 90.33}, "sites": [["C", "2e", 0.0088, 0.25, 0.0146], ["C", "2e", 0.4039, 0.25, 0.636], ["C", "2e", 0.4822, 0.25, 0.4996], ["C", "2e", 0.5682, 0.25, 0.7428], ["C", "2e", 0.7792, 0.25, 0.182], ["C", "2e", 0.9628, 0.25, 0.2473], ["H", "2e", 0.2305, 0.25, 0.8757], ["H", "2e", 0.622, 0.25, 0.2219], ["H", "2e", 0.6846, 0.25, 0.9838], ["H", "2e", 0.7541, 0.25, 0.5733], ["H", "2e", 0.9588, 0.25, 0.8237], ["H", "2e", 0.99, 0.25, 0.3484], ["H", "4f", 0.3013, 0.1099, 0.6473], ["O", "2e", 0.3603, 0.25, 0.4093], ["O", "2e", 0.5028, 0.25, 0.8556], ["O", "2e", 0.6885, 0.25, 0.483], ["O", "2e", 0.7615, 0.25, 0.7127], ["N", "2e", 0.0712, 0.25, 0.8954], ["N", "2e", 0.8057, 0.25, 0.0513], ["S", "2e", 0.1766, 0.25, 0.1449]], "relaxed_in": "r²SCAN+rVV10", "before_relaxation": {"source": "a measured one from the Crystallography Open Database", "space_group": "P2_1", "cell": {"a": 6.386, "b": 6.644, "c": 10.559, "beta": 91.3}, "sites": [["C", "2a", 0.0045, 0, 0.0156], ["C", "2a", 0.0457, 0.5127, 0.7536], ["C", "2a", 0.2238, 0.5116, 0.8213], ["C", "2a", 0.4014, 0.0064, 0.6382], ["C", "2a", 0.4365, 0.508, 0.2549], ["C", "2a", 0.4772, 0.0011, 0.5028], ["H", "2a", 0.0201, 0.5043, 0.1621], ["H", "2a", 0.0373, 0.5176, 0.6656], ["H", "2a", 0.2011, 0.0025, 0.8858], ["H", "2a", 0.26, 0.4664, 0.421], ["H", "2a", 0.303, 0.4764, 0.006], ["H", "2a", 0.3121, 0.8899, 0.6501], ["H", "2a", 0.3144, 0.1247, 0.6472], ["H", "2a", 0.3551, 0.518, 0.7852], ["O", "2a", 0.2469, 0.5126, 0.2832], ["O", "2a", 0.3239, 0.4945, 0.5143], ["O", "2a", 0.3584, 0.0014, 0.4148], ["O", "2a", 0.4978, 0.504, 0.144], ["N", "2a", 0.069, 0.0026, 0.9002], ["N", "2a", 0.1951, 0.4998, 0.9509], ["S", "2a", 0.1686, 0.0037, 0.1488]]}}, "values": {"formation_energy_eV_per_atom": -0.488, "energy_above_hull_meV_per_atom": 169, "cohesive_energy_eV_per_atom": 4.73, "band_gap_eV": 3.77, "gap_is_direct": false, "least_direct_gap_eV": 3.82, "density_g_per_cm3": 1.64, "volume_Å3_per_atom": 9.86, "magnetic_order": "none", "covalent_groups_of_non_metals_per_formula_unit": {"C3H5N2S": 1, "C3H3O4": 1}, "dimensions_of_bonding": 0, "is_polar": false, "nearest_neighbours_Å": {"H–N": 1.03, "H–O": 1.03, "C–H": 1.07, "C–O": 1.22, "C–N": 1.31, "C–S": 1.73}, "neighbours": {"C1": "2 N at 1.31 and 1.34 Å (124° apart) and 1 S at 1.73 Å", "C2": "2 H at 1.09 Å (106° apart) and 2 C at 1.52 Å (C–C–C 118°)", "C3 and C4": "2 O at 1.22 to 1.32 Å (121 to 124° apart) and 1 C at 1.52 Å", "C5": "1 H at 1.08 Å, 1 C at 1.35 Å and 1 N at 1.38 Å (C–C–N 113°)", "C6": "1 H at 1.07 Å, 1 C at 1.35 Å and 1 S at 1.73 Å (C–C–S 111°)", "H1 and H5": "1 N at 1.03 Å, facing 1 O at 1.70 to 1.74 Å (N–H···O 175 to 176°)", "H2, H6 and H7": "1 C at 1.07 to 1.09 Å", "H3": "1 N at 1.04 Å, facing 1 O at 1.76 Å (N–H···O 173°)", "H4": "1 O at 1.03 Å, facing 1 O at 1.46 Å (O–H···O 158°)", "O1, O2 and O4": "1 C at 1.22 to 1.26 Å", "O3": "1 H at 1.03 Å and 1 C at 1.32 Å", "N1": "2 H at 1.03 Å (122° apart) and 1 C at 1.31 Å", "N2": "1 H at 1.04 Å and 2 C at 1.34 and 1.38 Å (C–N–C 114°)", "S": "2 C at 1.73 Å (91° apart)"}, "lowest_mixture_of_other_formulas": [{"formula": "(NH4)2SO4", "space_group": "Pna2_1", "share_of_atoms": 0.714, "formation_energy_eV_per_atom": -0.92, "structure_is_from": "the Materials Project"}, {"formula": "C", "share_of_atoms": 0.286}], "energy_above_that_mixture_meV_per_atom": 169}, "measured": ["The calculation began from the structure of COD 4512027 (Yadav et al., Crystal Growth & Design, 2014, doi:10.1021/cg501156p)."], "notes_on_the_results": {"notes": ["DFT reaches this structure both by itself and after a learned potential has taken the relaxation's first steps. No distortion of lower symmetry was looked for, except any that an order of spins or orbitals brings, so the crystal may be unstable against one.", "Its volume ends 8% smaller than in the measured structure from which it began. The calculation leaves out thermal and zero-point expansion.", "The crystal's relaxation began in space group P2_1 with 42 atoms in the primitive cell, and ended within 0.03 Å of the higher symmetry of space group P2_1/m.", "The strongest bonds, judged by their lengths, form separate C₃H₅N₂S and C₃H₃O₄ groups, and the shortest contact between those is H–O at 1.70 Å. Between atoms other than H it is O–N at 2.73 Å.", "No other structure of this formula was found to lie lower.", "No moments survive from a start with parallel spins.", "The band gap is indirect, from Γ to a point near k = (0, 0.35, 0.45). The least direct gap lies at Γ. Here k is in the reciprocal axes of the conventional cell."]}, "run_times": {"relaxation_and_ground_state": ["The learned potential PET-MAD, first guess at the structure, which DFT may not use (42 atoms): 26 s on 4 vCPUs (AMD EPYC).", "r²SCAN+rVV10 single point, 2 runs (42 atoms, 24 k-points, spin-polarised): 13 to 14 s each on 16 vCPUs (AMD EPYC).", "r²SCAN+rVV10 relaxation, 5 runs (42 atoms): from 11 s (24 k-points, 2 steps) to 27 s (24 k-points, 13 steps) on 16 vCPUs (AMD EPYC), summing to 88 s.", "r²SCAN+rVV10 single point with band energies, 3 runs (42 atoms, 24 k-points): from 12 s (bands at 20 k-points) to 22 s (bands at 73 k-points) on 16 vCPUs (AMD EPYC), summing to 48 s.", "Together these used 45 vCPU-minutes."]}}